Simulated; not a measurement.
{"formula": "MnCrF5", "space_group": "C2/c", "property": "relaxed structure and formation energy", "method": {"name": "r²SCAN+U (U = 1.7 eV on Mn and 1 eV on Cr)", "program": "dft", "known_error": "On oxides and halides with a U in our tests, it missed measured formation enthalpies by 0.03 eV per atom and volumes by 1% on average. Its competing phases and elements may have used any of our builds. Put on one zero, their energies agreed within 0.13 meV per atom in nine of ten, but about one magnetic run in fifty ended in another state."}, "notes": ["A learned potential took the relaxation's first steps, and DFT finished it. No distortion of lower symmetry was looked for, except any that an order of spins or orbitals brings, so the crystal may be unstable against one.", "The hull is built from a list of measured and predicted phases of these elements, in the same method. Most of those were relaxed by a learned potential and then loosely by DFT, which in a few left the potential's cell as it was.", "The energies of the metals with a U, and of O₂, F₂ and Cl₂, each have a shift that is fitted to measured formation enthalpies.", "In our tests on fluorides of Cr and Co, the method favoured the metal's higher valence by about 0.2 eV per metal atom, which bears on the energy above the hull.", "A label such as F1 counts that element's sites, in the structure's order.", "The formation energy is relative to Mn's fitted energy, Cr's fitted energy and F₂'s fitted energy.", "Our list of phases has no other structure of this formula, so none was compared.", "In our tests on five chlorides and bromides, the gap in r²SCAN with a U was up to 1.5 eV too narrow. We have tested no fluoride, whose gap may be several eV too narrow.", "r²SCAN+U can choose the wrong magnetic order, or give one to a crystal that really has none."], "caution": "Some of these results are doubtful; see the notes after them.", "values": {"formation_energy_eV_per_atom": -2.991, "energy_above_hull_meV_per_atom": 15, "band_gap_eV": 2.41, "gap_is_direct": false, "least_direct_gap_eV": 2.44, "density_g_per_cm3": 3.71, "volume_Å3_per_atom": 12.93, "magnetic_order": "ferromagnetic", "kind_of_order_is_decided_in_this_method": false, "net_moment_μB_per_formula_unit": 8.0, "dimensions_of_bonding": 3, "is_polar": false, "nearest_neighbours_Å": {"Cr–F": 1.89, "Mn–F": 2.02}, "neighbours": {"Mn": "7 F at 2.02 to 2.40 Å [distorted MnF₇ pentagonal bipyramid]", "Cr": "6 F (2 at 1.89, 2 at 1.91 and 2 at 1.93 Å) [CrF₆ octahedron, angles 82 to 98°]", "F1": "2 Cr at 1.93 Å (146° apart) and 1 Mn at 2.34 Å", "F2": "1 Cr at 1.91 Å and 2 Mn at 2.15 and 2.40 Å", "F3": "1 Cr at 1.89 Å and 1 Mn at 2.02 Å (Cr–F–Mn 173°)"}, "shortest_distances_of_other_pairs_Å": {"Mn–Cr": 3.45, "Cr–Cr": 3.69, "Mn–Mn": 3.72}, "lowest_mixture_of_other_formulas": [{"formula": "CrF3", "space_group": "R-3c", "share_of_atoms": 0.571, "formation_energy_eV_per_atom": -3.044, "structure_is_from": "the Materials Project"}, {"formula": "MnF2", "space_group": "P4_2/mnm", "share_of_atoms": 0.429, "formation_energy_eV_per_atom": -2.953, "structure_is_from": "the Materials Project"}], "energy_above_that_mixture_meV_per_atom": 15}, "measured": ["Measured at an unlisted temperature: a = 8.586 Å, b = 6.291 Å, c = 7.381 Å and β = 115.46° (Férey et al., Acta Crystallographica B, 1977; COD 1000158). The relaxed volume is 0.6% larger. In the measured cell, the relaxed fractional coordinates put every atom within 0.07 Å of its measured place.", "Measured on MnCrF5 (orthorhombic): density 3.72 g/cm³.", "Measured on MnCrF5 (orthorhombic): density 3.73 g/cm³ (X-ray density).", "Measured: volume 13.26 Å³/atom (diffraction)."], "structure": {"cell": {"a": 8.627, "b": 6.291, "c": 7.382, "beta": 115.37}, "sites": [["Mn", "4e", 0, 0.4632, 0.25], ["Cr", "4a", 0, 0, 0], ["F", "4e", 0, 0.0905, 0.25], ["F", "8f", 0.0193, 0.2989, 0.9673], ["F", "8f", 0.2406, 0.0339, 0.628]], "relaxed_in": "r²SCAN+U (U = 1.7 eV on Mn and 1 eV on Cr)", "before_relaxation": {"source": "a measured one from the Crystallography Open Database", "space_group": "C2/c", "cell": {"a": 8.586, "b": 6.291, "c": 7.381, "beta": 115.46}, "sites": [["Mn", "4e", 0, 0.4667, 0.25], ["Cr", "4a", 0, 0, 0], ["F", "4e", 0, 0.0797, 0.25], ["F", "8f", 0.0155, 0.2975, 0.9666], ["F", "8f", 0.2397, 0.033, 0.6235]]}}, "notes_on_the_results": {"notes": ["Another state ties with parallel spins, which are shown by convention.", "Through its 7 F, Mn shares edges with 2 Mn and 2 Cr, and corners with 4 Cr. Through its 6 F, Cr shares edges with 2 Mn, and corners with 4 Mn and 2 Cr (Cr–F–Cr 146°).", "The relaxed crystal is itself among the listed phases, one from the Materials Project, and the Materials Project or the COD lists a sample in its space group.", "The magnetic order is undecided, since the lowest states are too close to rank with confidence.", "The gap depends on the order: in r²SCAN+U and on the same k-points, another state, with opposed spins and no net moment, has a gap that is 0.49 eV wider.", "Occupations of the d shells' natural orbitals, out of 1 for each spin, with U = 1 eV on Cr and 1.7 eV on Mn: Mn, majority 1.00 × 3, 0.99, 0.98 and minority 0.07, 0.04, 0.03, 0.02 × 2; Cr, majority 0.97 × 3, 0.27, 0.23 and minority 0.19, 0.18, 0.09, 0.08, 0.07.", "The band gap is indirect, from a point near k = (0, 0.49, 0) to the zone-boundary point k = (0.5, 0.5, 0). Both edges of the gap belong to the majority spin. The least direct gap within one spin lies at a point near k = (0, 0.5, 0). Here k is in the reciprocal axes of the conventional cell."]}, "run_times": {"relaxation_and_ground_state": ["r²SCAN+U single point, 11 runs (14 atoms, spin-polarised): from 8 s (63 k-points) to 86 s (288 k-points) on 4 vCPUs, summing to 4.5 min.", "r²SCAN+U single point, 10 runs (spin-polarised): from 5 s (14 atoms, 63 k-points, light settings) to 27 s (28 atoms, 144 k-points) on 16 vCPUs (AMD EPYC), summing to 1.7 min.", "r²SCAN+U relaxation, 3 runs (14 atoms, spin-polarised): from 24 s (63 k-points, 6 steps) to 1.7 min (288 k-points, 5 steps) on 4 vCPUs (Intel Xeon), summing to 2.6 min.", "r²SCAN+U relaxation (28 atoms, 144 k-points, spin-polarised, 5 steps): 63 s on 16 vCPUs (Intel Xeon).", "r²SCAN+U single point with band energies (14 atoms, 288 k-points, bands at 121 k-points, spin-polarised): 2.0 min on 4 vCPUs (Intel Xeon Platinum 8259CL).", "r²SCAN+U single point with band energies (14 atoms, 288 k-points, bands at 51 k-points, spin-polarised): 3 s on one H100 GPU.", "Together these used 81 vCPU-minutes and 3 s of an H100."]}}